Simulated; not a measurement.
{"formula": "Y3BO6", "space_group": "Cmc2_1", "property": "piezoelectric response", "method": {"name": "r²SCAN, from the Berry phases and stresses of strained cells, the Born charges and the vibrations at Γ, at 0 K", "program": "dft", "known_error": "In our tests of r²SCAN on three crystals like wurtzite, d₃₃ was 2 to 20% from the measured one, and a soft crystal's coefficients, or those whose electrons' and atoms' parts largely cancel, can be much further off."}, "notes": ["The coefficients are the independent ones of one domain, in Voigt's notation, with x along a and y in the plane of a and b. e is for a held strain, and d for a free crystal. Both change sign in the inverted crystal.", "The remaining notes are on the crystal's structure and ground state.", "The gap in r²SCAN is typically 20 to 30% too narrow, by our tests."], "caution": "Some of these results are doubtful; see the notes after them.", "values": {"largest_longitudinal_e_C_per_m2": 0.93, "largest_longitudinal_d_pC_per_N": 4.9, "largest_shear_d_pC_per_N": 8.8, "size_of_hydrostatic_d_pC_per_N": 4.9, "largest_longitudinal_g_mV_m_per_N": 37.9, "largest_thickness_coupling_k2_percent": 2.7, "largest_shear_thickness_coupling_k2_percent": 4.1, "largest_clamped_film_e31f_C_per_m2": 0.8, "largest_harvesting_figure_GPa": 4.9, "e_C_per_m2": {"e15": 0.03, "e24": -0.58, "e31": -0.55, "e32": -0.95, "e33": -0.5}, "d_pC_per_N": {"d15": 0.5, "d24": -8.8, "d31": -0.9, "d32": -3.9, "d33": -0.1}, "elastic_constants_GPa": {"C11": 271, "C12": 74.5, "C13": 104, "C22": 226, "C23": 94.1, "C33": 313, "C44": 66.7, "C55": 66.4, "C66": 52.3}}, "structure": {"cell": {"a": 8.702, "b": 10.907, "c": 5.128}, "sites": [["Y", "4a", 0, 0.1056, 0], ["Y", "8b", 0.1909, 0.3914, 0.0447], ["B", "4a", 0, 0.3064, 0.5963], ["O", "4a", 0, 0.2946, 0.3039], ["O", "4a", 0, 0.4368, 0.6981], ["O", "8b", 0.1381, 0.2452, 0.7203], ["O", "8b", 0.1604, 0.0138, 0.2759]], "relaxed_in": "r²SCAN", "starting_structure": "a calculated one from the Alexandria database"}, "ground_state": {"method": "r²SCAN", "program": "dft", "energy_above_hull_meV_per_atom": 76, "magnetic_order": "none"}, "notes_on_the_results": {"notes": ["The longitudinal e is largest in size along (x, y, z) = (0.00, 0.75, 0.66), at −0.93 C/m². Of that, −0.03 comes from the electrons with the atoms held, and −0.90 from the atoms' shifts.", "A plate's most nearly longitudinal thickness vibration has a coupling k² of up to 2.7%, with the plate's normal along (x, y, z) = (0.00, 0.80, 0.60). Along it, the static permittivity with the cell held is 14.0, and the stiffness against stretching is 238 GPa. A shear thickness vibration's k² is up to 4.1%, with the normal along b. Its motion is along (x, y, z) = (0.00, 0.00, 1.00), with an e of 0.58 C/m² in size and a stiffness at zero field of 66.7 GPa. The static permittivity along that normal is 13.7.", "In a film that its substrate holds in the plane, the transverse coefficient e₃₁,f, which is the charge on its faces for a stretch in the plane, is up to 0.80 C/m² in size, with the film's normal along c. With that normal, e₃₁,f is −0.80 C/m² for a stretch along (x, y, z) = (0.00, 1.00, 0.00), against −0.38 for one across that. Of the −0.80, −0.23 comes from the electrons with the atoms held, and −0.57 from the atoms' shifts, which follow the vibration at 212 cm⁻¹ (63% O and 33% Y, by kinetic energy). The harvesting figure e₃₁,f²/ε is up to 4.9 GPa, with the normal along c, where the film's relative permittivity is 14.8.", "In size, the largest longitudinal d is 4.9 pC/N, along (x, y, z) = (0.00, 0.81, 0.58). The largest voltage coefficient g of a plate with electrodes on its faces, which is d over the free crystal's permittivity, both along its normal, is 37.9 mV m/N, along (x, y, z) = (0.00, 0.82, 0.57). The largest shear coefficient of any cut is 8.8 pC/N in size, with the field along b, and the shear in a plane that contains the field. The hydrostatic coefficient, which is the polarisation that an equal pressure on all sides gives, is 4.9 pC/N in size. For a field along the polar axis, in whichever sense gives the larger result, the least of the three principal strain coefficients is 0.1 pC/N. That is no further from zero than its error of 0.8 pC/N, so its sign isn't settled."]}, "run_times": {"this_property": ["r²SCAN DFPT Γ-point phonons, permittivity and Born charges with their ground state (20 atoms, 48 k-points, further k-points of its own for the field's response): 63 s on 16 vCPUs (Intel Xeon).", "r²SCAN single point with Berry-phase polarisation, 7 runs (20 atoms, 80 k-points): 24 to 31 s each on 4 vCPUs (Intel Xeon), summing to 3.5 min.", "Together these used 31 vCPU-minutes."]}}